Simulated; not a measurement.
{"formula": "Ni2Pt", "space_group": "I4_1/amd", "property": "magnetic moments under pressure", "method": {"name": "r²SCAN, from cells of slightly less and more volume with the shape and atoms relaxed, at 0 K", "program": "dft", "known_error": "In our tests of r²SCAN on three strongly magnetic metals, the net moment's fall with pressure was within 12% of the measured one in two of them, but three times too small in YFe₂, and in 29 crystals whose d ln m/d ln V was 1 or more, another meta-GGA found no magnetic order in half, and typically differed by a factor of two in the rest."}, "notes": ["The values leave out spin–orbit coupling.", "The remaining notes are on the crystal's structure and ground state.", "r²SCAN can give a metal moments that are too large, or that the real one lacks, and can choose the wrong order."], "caution": "Some of these results are doubtful; see the notes after them.", "structure": {"origin_choice": 2, "cell": {"a": 3.654, "c": 22.154}, "sites": [["Ni", "8e", 0, 0.25, 0.1251], ["Ni", "8e", 0, 0.25, 0.2939], ["Pt", "8e", 0, 0.25, 0.7945]], "relaxed_in": "r²SCAN", "starting_structure": "a calculated one from the Alexandria database"}, "values": {"log_moment_slope_with_log_volume": 0.63, "hydrostatic_bulk_modulus_GPa": 228}, "ground_state": {"method": "r²SCAN", "program": "dft", "energy_above_hull_meV_per_atom": 5, "magnetic_order": "ferromagnetic"}, "notes_on_the_results": {"notes": ["With 2% less and more volume (steps of 0.02 in ln V), and the shape and atoms relaxed, in the same magnetic order, the pressure changes by +4.80 and −4.34 GPa, which is a bulk modulus of 228 GPa. Each 1% of volume changes a by 0.34% and c by 0.32%.", "The integral of the spin density's size, which is 0.82 μB per atom, changes by −1.32% when squeezed and by +1.20% when stretched, so d ln m/d ln V is 0.63. The net moment changes by −0.022 and +0.019 μB per formula unit.", "Its elastic constants didn't settle whether the structure is mechanically stable, and these results are for it with its symmetry kept."]}, "run_times": {"this_property": ["r²SCAN relaxation in a fixed cell, 7 runs (12 atoms, 675 k-points, spin-polarised): from 18 s (2 steps) to 76 s (3 steps) on 16 vCPUs, summing to 5.3 min."]}}